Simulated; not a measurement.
{"formula": "YB6", "space_group": "Pm-3m", "property": "sound speeds, the Debye temperature, and rough estimates of the thermal conductivity", "method": {"name": "Christoffel's equation for sound, starting from the crystal as relaxed in revPBE", "program": "dft", "run_in": "revPBE", "by_quantity": ["Debye temperature, longitudinal speed of sound, transverse speed of sound: revPBE, from the elastic constants"], "in_general": "The elastic constants, from strained cells in the ground state's own method, give the speeds and the Debye temperature. Cahill's model gives the conductivity of a glass, and Slack's formula a rough one for the crystal, with no scattering calculated and the anharmonicity guessed from Poisson's ratio. In our test on 51 measured crystals, with r²SCAN's elastic constants, Slack's was typically off by a factor of 2.6, either way. The ground state's own program gives the stresses. Our own scripts fit the elastic constants to them, and apply the published formulas."}, "structure": {"cell": {"a": 4.119}, "sites": [["Y", "1a", 0, 0, 0], ["B", "6f", 0.1988, 0.5, 0.5]], "relaxed_in": "revPBE", "starting_structure": "a calculated one from the Materials Project"}, "values": {"longitudinal_sound_speed_of_a_polycrystal_in_km/s": 8.56, "shear_sound_speed_of_a_polycrystal_in_km/s": 4.53, "Debye_mean_of_the_sound_speeds_in_km/s": 4.55, "highest_sound_speed_in_any_direction_in_km/s": 11.03, "lowest_sound_speed_in_any_direction_in_km/s": 2.95, "acoustic_impedance_of_a_polycrystal_in_MRayl": 31.3, "Debye_temperature_from_the_elastic_constants_in_K": 630, "least_lattice_thermal_conductivity_at_300_K_by_Cahill's_model_in_W/(m_K)": 1.51, "lattice_thermal_conductivity_at_300_K_by_Slack's_formula_in_W/(m_K)": null}, "notes_on_the_results": {"notes": ["Sound, from the elastic constants by the DFT code's revPBE: in a polycrystal 8.56 km/s lengthwise and 4.53 in shear, from a bulk modulus of 168 GPa, a shear modulus of 75.0 GPa and a density of 3.65 g/cm³. Its acoustic impedance is 31.3 MRayl.", "The three waves' speeds in km/s are 11.03, 2.95 and 2.95 along a. Over all directions they range from 2.95 to 11.03.", "Debye temperature: 630 K, from a mean speed of 4.55 km/s, which is over the single crystal's directions and weights the slowest waves most.", "Cahill's model gives 1.51 W/(m K) at 300 K for the conductivity that its lattice would have as a glass, which is roughly the least that it could have.", "In revPBE it is a metal, whose electrons carry and scatter heat, so Slack's estimate is left out."]}, "run_times": {"this_calculation": ["revPBE relaxation in a fixed cell for the elastic constants, 2 runs (7 atoms, 17×17×17 k-mesh, 5 steps): 11 to 13 s each on 16 vCPUs (AMD EPYC)."]}}